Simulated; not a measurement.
{"series": "on several surfaces: SiCl₄ binds at X–H and loses Cl as HCl", "what_changes": "the surface", "about": "These values are gathered from the members' own records, and the series may have further members that aren't given here. A pair of members is compared in the methods that have both. The methods disagree on it if two put it in opposite orders, each by more than any stated margin, and it's otherwise too close to tell if one is within that margin. Signs are counted likewise. A percentage is null where the mean size is within the margin. Agreement between methods doesn't show that they're right.", "quantities": [{"quantity": "the barrier from the lowest earlier minimum on the surface to the saddle, in eV", "methods_and_checks": [{"for": ["AlN(10-10), with one NH₂ on each top Al and one H on each top N", "TiN(111), with a full layer of NH in the places of the next N", "hydroxylated anatase TiO₂(001), with 4.7 terminal OH per nm²", "hydroxylated monoclinic HfO₂(-111), with 2.3 terminal OH and 2.3 bridging OH per nm²", "hydroxylated monoclinic ZrO₂(-111), with 4.5 bridging OH per nm²", "hydroxylated wurtzite ZnO(10-10), with 3.0 terminal OH, 3.0 bridging OH and 3.0 H₂O per nm²", "hydroxylated α-Al₂O₃(0001), with 15.3 bridging OH per nm²", "β-Si₃N₄(0001) with 6.0 NH₂ and 6.0 NH per nm²"], "about": "Plane-wave PAW DFT on slabs in the DFT code, with no zero-point terms. A learned potential proposed the structures, r²SCAN+rVV10 converged them, and any other method is a single point on those. This sort of step missed our check against measurements. Against 4 measured apparent activation energies, of silanes with silica's OH and of water with Al–CH₃, with zero-point terms added, r²SCAN+rVV10 was off by 0.27 eV on average (31% of their mean size), and too low in 2. On the same structures the error was 0.26 eV (30%) in HSE06-D3(BJ), 0.28 eV (33%) in rev-vdW-DF2, 0.48 eV (56%) in RPBE. Of 5 differences over 0.3 eV between those cases, r²SCAN+rVV10 had the right sign in 3, and was off by 0.45 eV (55%) on average. One reference was measured in supercritical CO₂, and one is our slope through two measured rates. No barrier of a metal precursor, or on a nitride, was checked. As a rough test of energies, one molecule's ligand exchanges in r²SCAN+rVV10 released this share of a whole cycle's measured heat, which includes the film's condensation: 72% for Al₂O₃. RPBE has no dispersion term, so can put a state that dispersion binds, as it does a large adsorbed molecule, far too high. The methods' agreement is therefore also counted without it."}, {"for": ["Ge(100)-(2×1), with one H on each dimer atom", "Si(100)-(2×1), with one H on each dimer atom", "Si₀.₅Ge₀.₅(100)-(2×1), with one H on each dimer atom"], "about": "Plane-wave PAW DFT on slabs in the DFT code, with no zero-point terms. A learned potential proposed the structures, r²SCAN+rVV10 converged them, and any other method is a single point on those. This sort of step hasn't been checked against measurements. Where 17 of our saddles' energies from the gas were set against experiments, mostly for small molecules on silicon and metals, r²SCAN+rVV10 was off by 0.38 eV on average (70% of their mean size), and too low in 16. On the same structures the error was 0.30 eV (55%) in rev-vdW-DF2, 0.28 eV (51%) in RPBE. RPBE has no dispersion term, so can put a state that dispersion binds, as it does a large adsorbed molecule, far too high. The methods' agreement is therefore also counted without it. A value “on a cluster” is a hybrid's on the slab, corrected to the named method on a cluster that is cut from it, and so isn't independent of that hybrid's."}, {"for": ["Ge(100)-(2×1), with one OH and one H on each dimer, and every OH on the same side of the row", "amorphous SiO₂ with 4.1 OH per nm²", "α-cristobalite SiO₂(101) with 4.9 single silanols per nm²"], "about": "Plane-wave PAW DFT on slabs in the DFT code, with no zero-point terms. A learned potential proposed the structures, r²SCAN+rVV10 converged them, and any other method is a single point on those. This sort of step missed our check against measurements. Against 4 measured apparent activation energies, of silanes with silica's OH and of water with Al–CH₃, with zero-point terms added, r²SCAN+rVV10 was off by 0.27 eV on average (31% of their mean size), and too low in 2. On the same structures the error was 0.26 eV (30%) in HSE06-D3(BJ), 0.28 eV (33%) in rev-vdW-DF2, 0.48 eV (56%) in RPBE. Of 5 differences over 0.3 eV between those cases, r²SCAN+rVV10 had the right sign in 3, and was off by 0.45 eV (55%) on average. One reference was measured in supercritical CO₂, and one is our slope through two measured rates. No barrier of a metal precursor, or on a nitride, was checked. As a rough test of energies, one molecule's ligand exchanges in r²SCAN+rVV10 released this share of a whole cycle's measured heat, which includes the film's condensation: 72% for Al₂O₃. RPBE has no dispersion term, so can put a state that dispersion binds, as it does a large adsorbed molecule, far too high. The methods' agreement is therefore also counted without it. A value “on a cluster” is a hybrid's on the slab, corrected to the named method on a cluster that is cut from it, and so isn't independent of that hybrid's."}], "members": [{"member": "AlN(10-10), with one NH₂ on each top Al and one H on each top N", "note": "Its own record lists a doubt. Its saddle is very loose, or another motion's.", "r²SCAN+rVV10": 0.55, "HSE06-D3(BJ)": 0.54, "rev-vdW-DF2": 0.49, "RPBE": 0.44, "ωB97M-V": 0.61}, {"member": "Ge(100)-(2×1), with one H on each dimer atom", "r²SCAN+rVV10": 1.8, "CCSD(T) on a cluster": 2.11, "HSE06-D3(BJ)": 1.81, "rev-vdW-DF2": 1.57, "RPBE": 1.99, "ωB97M-V": 2.07}, {"member": "Ge(100)-(2×1), with one OH and one H on each dimer, and every OH on the same side of the row", "note": "Its value was withheld."}, {"member": "Si(100)-(2×1), with one H on each dimer atom", "r²SCAN+rVV10": 2.02, "CCSD(T) on a cluster": 2.24, "HSE06-D3(BJ)": 1.98, "rev-vdW-DF2": 1.84, "RPBE": 2.44, "ωB97M-V": 2.19}, {"member": "Si₀.₅Ge₀.₅(100)-(2×1), with one H on each dimer atom", "r²SCAN+rVV10": 1.97, "CCSD(T) on a cluster": 2.19, "HSE06-D3(BJ)": 1.93, "rev-vdW-DF2": 1.8, "RPBE": 2.42, "ωB97M-V": 2.14}, {"member": "TiN(111), with a full layer of NH in the places of the next N", "note": "Its own record lists a doubt.", "r²SCAN+rVV10": 1.2, "rev-vdW-DF2": 1.13, "RPBE": 2.02}, {"member": "amorphous SiO₂ with 4.1 OH per nm²", "note": "It lies at whichever site of one amorphous patch its own search chose, so a difference from another member can be that of their sites.", "r²SCAN+rVV10": 1.02, "CCSD(T) on a cluster": 1.17, "HSE06-D3(BJ)": 1.18, "rev-vdW-DF2": 1.07, "RPBE": 1.36, "ωB97M-V": 1.08}, {"member": "hydroxylated anatase TiO₂(001), with 4.7 terminal OH per nm²", "note": "Only a part of the step has a saddle."}, {"member": "hydroxylated monoclinic HfO₂(-111), with 2.3 terminal OH and 2.3 bridging OH per nm²", "note": "The path rises with no saddle."}, {"member": "hydroxylated monoclinic ZrO₂(-111), with 4.5 bridging OH per nm²", "note": "Only a part of the step has a saddle."}, {"member": "hydroxylated wurtzite ZnO(10-10), with 3.0 terminal OH, 3.0 bridging OH and 3.0 H₂O per nm²", "note": "Only a part of the step has a saddle."}, {"member": "hydroxylated α-Al₂O₃(0001), with 15.3 bridging OH per nm²", "r²SCAN+rVV10": 0.8, "HSE06-D3(BJ)": 0.77, "rev-vdW-DF2": 0.76, "RPBE": 1.18, "ωB97M-V": 0.8}, {"member": "α-cristobalite SiO₂(101) with 4.9 single silanols per nm²", "r²SCAN+rVV10": 0.86, "CCSD(T) on a cluster": 0.99, "HSE06-D3(BJ)": 0.87, "rev-vdW-DF2": 0.86, "RPBE": 1.13, "ωB97M-V": 0.92}, {"member": "β-Si₃N₄(0001) with 6.0 NH₂ and 6.0 NH per nm²", "note": "Its own record lists a doubt.", "r²SCAN+rVV10": 0.19, "HSE06-D3(BJ)": 0.23, "rev-vdW-DF2": 0.21, "RPBE": 0.27, "ωB97M-V": 0.22}], "agreement": {"margin": 0.03, "all methods but RPBE and CCSD(T) on a cluster": {"on_each_member's_sign": {"agree": 9, "disagree": 0}, "on_each_pair's_order": {"agree": 36, "disagree": 0}}, "all methods": {"on_each_member's_sign": {"agree": 9, "disagree": 0}, "on_each_pair's_order": {"agree": 33, "disagree": 1, "too_close_to_tell": 2}}, "rev-vdW-DF2 against r²SCAN+rVV10": {"on_each_member's_sign": {"agree": 9, "disagree": 0}, "on_each_pair's_order": {"agree": 36, "disagree": 0}, "mean_difference": -0.0756, "mean_absolute_difference_as_percent_of_the_mean_size": 7.9, "mean_absolute_difference_in_changes_between_members_as_percent_of_their_mean_size": 15.0}, "HSE06-D3(BJ) against r²SCAN+rVV10": {"on_each_member's_sign": {"agree": 8, "disagree": 0}, "on_each_pair's_order": {"agree": 28, "disagree": 0}, "mean_difference": 0.0125, "mean_absolute_difference_as_percent_of_the_mean_size": 3.7, "mean_absolute_difference_in_changes_between_members_as_percent_of_their_mean_size": 8.4}, "ωB97M-V against r²SCAN+rVV10": {"on_each_member's_sign": {"agree": 8, "disagree": 0}, "on_each_pair's_order": {"agree": 28, "disagree": 0}, "mean_difference": 0.102, "mean_absolute_difference_as_percent_of_the_mean_size": 8.9, "mean_absolute_difference_in_changes_between_members_as_percent_of_their_mean_size": 12.7}, "RPBE against r²SCAN+rVV10": {"on_each_member's_sign": {"agree": 9, "disagree": 0}, "on_each_pair's_order": {"agree": 33, "disagree": 1, "too_close_to_tell": 2}, "mean_difference": 0.316, "mean_absolute_difference_as_percent_of_the_mean_size": 29.4, "mean_absolute_difference_in_changes_between_members_as_percent_of_their_mean_size": 38.8}, "CCSD(T) on a cluster against r²SCAN+rVV10": {"on_each_member's_sign": {"agree": 5, "disagree": 0}, "on_each_pair's_order": {"agree": 10, "disagree": 0}, "mean_difference": 0.206, "mean_absolute_difference_as_percent_of_the_mean_size": 13.4, "mean_absolute_difference_in_changes_between_members_as_percent_of_their_mean_size": 13.1}}}, {"quantity": "the largest rise on the whole way from the reactants to the products, any desorption included, in eV", "methods_and_checks": [{"for": ["AlN(10-10), with one NH₂ on each top Al and one H on each top N", "TiN(111), with a full layer of NH in the places of the next N", "hydroxylated anatase TiO₂(001), with 4.7 terminal OH per nm²", "hydroxylated monoclinic HfO₂(-111), with 2.3 terminal OH and 2.3 bridging OH per nm²", "hydroxylated monoclinic ZrO₂(-111), with 4.5 bridging OH per nm²", "hydroxylated wurtzite ZnO(10-10), with 3.0 terminal OH, 3.0 bridging OH and 3.0 H₂O per nm²", "hydroxylated α-Al₂O₃(0001), with 15.3 bridging OH per nm²", "β-Si₃N₄(0001) with 6.0 NH₂ and 6.0 NH per nm²"], "about": "Plane-wave PAW DFT on slabs in the DFT code, with no zero-point terms. A learned potential proposed the structures, r²SCAN+rVV10 converged them, and any other method is a single point on those. This sort of step missed our check against measurements. Against 4 measured apparent activation energies, of silanes with silica's OH and of water with Al–CH₃, with zero-point terms added, r²SCAN+rVV10 was off by 0.27 eV on average (31% of their mean size), and too low in 2. On the same structures the error was 0.26 eV (30%) in HSE06-D3(BJ), 0.28 eV (33%) in rev-vdW-DF2, 0.48 eV (56%) in RPBE. Of 5 differences over 0.3 eV between those cases, r²SCAN+rVV10 had the right sign in 3, and was off by 0.45 eV (55%) on average. One reference was measured in supercritical CO₂, and one is our slope through two measured rates. No barrier of a metal precursor, or on a nitride, was checked. As a rough test of energies, one molecule's ligand exchanges in r²SCAN+rVV10 released this share of a whole cycle's measured heat, which includes the film's condensation: 72% for Al₂O₃. RPBE has no dispersion term, so can put a state that dispersion binds, as it does a large adsorbed molecule, far too high. The methods' agreement is therefore also counted without it."}, {"for": ["Ge(100)-(2×1), with one H on each dimer atom", "Si(100)-(2×1), with one H on each dimer atom", "Si₀.₅Ge₀.₅(100)-(2×1), with one H on each dimer atom"], "about": "Plane-wave PAW DFT on slabs in the DFT code, with no zero-point terms. A learned potential proposed the structures, r²SCAN+rVV10 converged them, and any other method is a single point on those. This sort of step hasn't been checked against measurements. Where 17 of our saddles' energies from the gas were set against experiments, mostly for small molecules on silicon and metals, r²SCAN+rVV10 was off by 0.38 eV on average (70% of their mean size), and too low in 16. On the same structures the error was 0.30 eV (55%) in rev-vdW-DF2, 0.28 eV (51%) in RPBE. RPBE has no dispersion term, so can put a state that dispersion binds, as it does a large adsorbed molecule, far too high. The methods' agreement is therefore also counted without it. A value “on a cluster” is a hybrid's on the slab, corrected to the named method on a cluster that is cut from it, and so isn't independent of that hybrid's."}, {"for": ["Ge(100)-(2×1), with one OH and one H on each dimer, and every OH on the same side of the row", "amorphous SiO₂ with 4.1 OH per nm²", "α-cristobalite SiO₂(101) with 4.9 single silanols per nm²"], "about": "Plane-wave PAW DFT on slabs in the DFT code, with no zero-point terms. A learned potential proposed the structures, r²SCAN+rVV10 converged them, and any other method is a single point on those. This sort of step missed our check against measurements. Against 4 measured apparent activation energies, of silanes with silica's OH and of water with Al–CH₃, with zero-point terms added, r²SCAN+rVV10 was off by 0.27 eV on average (31% of their mean size), and too low in 2. On the same structures the error was 0.26 eV (30%) in HSE06-D3(BJ), 0.28 eV (33%) in rev-vdW-DF2, 0.48 eV (56%) in RPBE. Of 5 differences over 0.3 eV between those cases, r²SCAN+rVV10 had the right sign in 3, and was off by 0.45 eV (55%) on average. One reference was measured in supercritical CO₂, and one is our slope through two measured rates. No barrier of a metal precursor, or on a nitride, was checked. As a rough test of energies, one molecule's ligand exchanges in r²SCAN+rVV10 released this share of a whole cycle's measured heat, which includes the film's condensation: 72% for Al₂O₃. RPBE has no dispersion term, so can put a state that dispersion binds, as it does a large adsorbed molecule, far too high. The methods' agreement is therefore also counted without it. A value “on a cluster” is a hybrid's on the slab, corrected to the named method on a cluster that is cut from it, and so isn't independent of that hybrid's."}], "members": [{"member": "AlN(10-10), with one NH₂ on each top Al and one H on each top N", "note": "Its own record lists a doubt.", "r²SCAN+rVV10": 0.84, "HSE06-D3(BJ)": 0.84, "rev-vdW-DF2": 0.74, "RPBE": 1.03, "ωB97M-V": 0.82}, {"member": "Ge(100)-(2×1), with one H on each dimer atom", "r²SCAN+rVV10": 1.8, "CCSD(T) on a cluster": 2.11, "HSE06-D3(BJ)": 1.81, "rev-vdW-DF2": 1.57, "RPBE": 2.38, "ωB97M-V": 2.07}, {"member": "Ge(100)-(2×1), with one OH and one H on each dimer, and every OH on the same side of the row", "note": "Its value was withheld."}, {"member": "Si(100)-(2×1), with one H on each dimer atom", "r²SCAN+rVV10": 2.02, "CCSD(T) on a cluster": 2.24, "HSE06-D3(BJ)": 1.98, "rev-vdW-DF2": 1.84, "RPBE": 2.71, "ωB97M-V": 2.19}, {"member": "Si₀.₅Ge₀.₅(100)-(2×1), with one H on each dimer atom", "r²SCAN+rVV10": 1.97, "CCSD(T) on a cluster": 2.19, "HSE06-D3(BJ)": 1.93, "rev-vdW-DF2": 1.8, "RPBE": 2.68, "ωB97M-V": 2.14}, {"member": "TiN(111), with a full layer of NH in the places of the next N", "note": "Its own record lists a doubt.", "r²SCAN+rVV10": 1.2, "rev-vdW-DF2": 1.13, "RPBE": 2.24}, {"member": "amorphous SiO₂ with 4.1 OH per nm²", "note": "It lies at whichever site of one amorphous patch its own search chose, so a difference from another member can be that of their sites.", "r²SCAN+rVV10": 1.02, "CCSD(T) on a cluster": 1.17, "HSE06-D3(BJ)": 1.18, "rev-vdW-DF2": 1.07, "RPBE": 1.61, "ωB97M-V": 1.08}, {"member": "hydroxylated anatase TiO₂(001), with 4.7 terminal OH per nm²", "note": "Its own record lists a doubt. One of its bonds parts where no saddle was located, so its value may be too low. ", "r²SCAN+rVV10": 0.7, "HSE06-D3(BJ)": 0.79, "rev-vdW-DF2": 0.73, "RPBE": 1.3, "ωB97M-V": 0.68}, {"member": "hydroxylated monoclinic HfO₂(-111), with 2.3 terminal OH and 2.3 bridging OH per nm²", "note": "No saddle was found. Its own record lists a doubt. Its path starts with one bond already parted, for which no saddle was located.", "r²SCAN+rVV10": 1.51, "HSE06-D3(BJ)": 1.52, "rev-vdW-DF2": 1.28, "RPBE": 0.81, "ωB97M-V": 1.48}, {"member": "hydroxylated monoclinic ZrO₂(-111), with 4.5 bridging OH per nm²", "note": "Its own record lists a doubt. ", "r²SCAN+rVV10": 0.77, "HSE06-D3(BJ)": 0.97, "rev-vdW-DF2": 0.58, "RPBE": 0.13, "ωB97M-V": 0.78}, {"member": "hydroxylated wurtzite ZnO(10-10), with 3.0 terminal OH, 3.0 bridging OH and 3.0 H₂O per nm²", "note": "Its own record lists a doubt. Its largest rise ends at a product far above its lowest. Its barrier is out of a deeper well, in which a ligand has passed to the surface.", "r²SCAN+rVV10": 1.92, "HSE06-D3(BJ)": 1.94, "rev-vdW-DF2": 1.83, "RPBE": 2.02, "ωB97M-V": 1.96}, {"member": "hydroxylated α-Al₂O₃(0001), with 15.3 bridging OH per nm²", "r²SCAN+rVV10": 0.8, "HSE06-D3(BJ)": 0.77, "rev-vdW-DF2": 0.76, "RPBE": 1.4, "ωB97M-V": 0.8}, {"member": "α-cristobalite SiO₂(101) with 4.9 single silanols per nm²", "r²SCAN+rVV10": 0.86, "CCSD(T) on a cluster": 0.99, "HSE06-D3(BJ)": 0.87, "rev-vdW-DF2": 0.86, "RPBE": 1.38, "ωB97M-V": 0.92}, {"member": "β-Si₃N₄(0001) with 6.0 NH₂ and 6.0 NH per nm²", "note": "Its own record lists a doubt.", "r²SCAN+rVV10": 0.19, "HSE06-D3(BJ)": 0.23, "rev-vdW-DF2": 0.21, "RPBE": 1.15, "ωB97M-V": 0.22}], "agreement": {"margin": 0.03, "all methods but RPBE and CCSD(T) on a cluster": {"on_each_member's_sign": {"agree": 13, "disagree": 0}, "on_each_pair's_order": {"agree": 67, "disagree": 5, "too_close_to_tell": 6}}, "all methods": {"on_each_member's_sign": {"agree": 13, "disagree": 0}, "on_each_pair's_order": {"agree": 55, "disagree": 17, "too_close_to_tell": 6}}, "rev-vdW-DF2 against r²SCAN+rVV10": {"on_each_member's_sign": {"agree": 13, "disagree": 0}, "on_each_pair's_order": {"agree": 70, "disagree": 1, "too_close_to_tell": 7}, "mean_difference": -0.0923, "mean_absolute_difference_as_percent_of_the_mean_size": 9.0, "mean_absolute_difference_in_changes_between_members_as_percent_of_their_mean_size": 17.5}, "HSE06-D3(BJ) against r²SCAN+rVV10": {"on_each_member's_sign": {"agree": 12, "disagree": 0}, "on_each_pair's_order": {"agree": 60, "disagree": 2, "too_close_to_tell": 4}, "mean_difference": 0.0358, "mean_absolute_difference_as_percent_of_the_mean_size": 4.5, "mean_absolute_difference_in_changes_between_members_as_percent_of_their_mean_size": 11.8}, "ωB97M-V against r²SCAN+rVV10": {"on_each_member's_sign": {"agree": 12, "disagree": 0}, "on_each_pair's_order": {"agree": 62, "disagree": 1, "too_close_to_tell": 3}, "mean_difference": 0.0617, "mean_absolute_difference_as_percent_of_the_mean_size": 6.1, "mean_absolute_difference_in_changes_between_members_as_percent_of_their_mean_size": 14.5}, "RPBE against r²SCAN+rVV10": {"on_each_member's_sign": {"agree": 13, "disagree": 0}, "on_each_pair's_order": {"agree": 60, "disagree": 14, "too_close_to_tell": 4}, "mean_difference": 0.403, "mean_absolute_difference_as_percent_of_the_mean_size": 50.8, "mean_absolute_difference_in_changes_between_members_as_percent_of_their_mean_size": 84.8}, "CCSD(T) on a cluster against r²SCAN+rVV10": {"on_each_member's_sign": {"agree": 5, "disagree": 0}, "on_each_pair's_order": {"agree": 10, "disagree": 0}, "mean_difference": 0.206, "mean_absolute_difference_as_percent_of_the_mean_size": 13.4, "mean_absolute_difference_in_changes_between_members_as_percent_of_their_mean_size": 13.1}}}, {"quantity": "the saddle's energy from the gas, in eV", "methods_and_checks": [{"for": ["AlN(10-10), with one NH₂ on each top Al and one H on each top N", "TiN(111), with a full layer of NH in the places of the next N", "hydroxylated anatase TiO₂(001), with 4.7 terminal OH per nm²", "hydroxylated monoclinic HfO₂(-111), with 2.3 terminal OH and 2.3 bridging OH per nm²", "hydroxylated monoclinic ZrO₂(-111), with 4.5 bridging OH per nm²", "hydroxylated wurtzite ZnO(10-10), with 3.0 terminal OH, 3.0 bridging OH and 3.0 H₂O per nm²", "hydroxylated α-Al₂O₃(0001), with 15.3 bridging OH per nm²", "β-Si₃N₄(0001) with 6.0 NH₂ and 6.0 NH per nm²"], "about": "Plane-wave PAW DFT on slabs in the DFT code, with no zero-point terms. A learned potential proposed the structures, r²SCAN+rVV10 converged them, and any other method is a single point on those. This sort of step missed our check against measurements. Against 4 measured apparent activation energies, of silanes with silica's OH and of water with Al–CH₃, with zero-point terms added, r²SCAN+rVV10 was off by 0.27 eV on average (31% of their mean size), and too low in 2. On the same structures the error was 0.26 eV (30%) in HSE06-D3(BJ), 0.28 eV (33%) in rev-vdW-DF2, 0.48 eV (56%) in RPBE. Of 5 differences over 0.3 eV between those cases, r²SCAN+rVV10 had the right sign in 3, and was off by 0.45 eV (55%) on average. One reference was measured in supercritical CO₂, and one is our slope through two measured rates. No barrier of a metal precursor, or on a nitride, was checked. As a rough test of energies, one molecule's ligand exchanges in r²SCAN+rVV10 released this share of a whole cycle's measured heat, which includes the film's condensation: 72% for Al₂O₃. RPBE has no dispersion term, so can put a state that dispersion binds, as it does a large adsorbed molecule, far too high. The methods' agreement is therefore also counted without it."}, {"for": ["Ge(100)-(2×1), with one H on each dimer atom", "Si(100)-(2×1), with one H on each dimer atom", "Si₀.₅Ge₀.₅(100)-(2×1), with one H on each dimer atom"], "about": "Plane-wave PAW DFT on slabs in the DFT code, with no zero-point terms. A learned potential proposed the structures, r²SCAN+rVV10 converged them, and any other method is a single point on those. This sort of step hasn't been checked against measurements. Where 17 of our saddles' energies from the gas were set against experiments, mostly for small molecules on silicon and metals, r²SCAN+rVV10 was off by 0.38 eV on average (70% of their mean size), and too low in 16. On the same structures the error was 0.30 eV (55%) in rev-vdW-DF2, 0.28 eV (51%) in RPBE. RPBE has no dispersion term, so can put a state that dispersion binds, as it does a large adsorbed molecule, far too high. The methods' agreement is therefore also counted without it. A value “on a cluster” is a hybrid's on the slab, corrected to the named method on a cluster that is cut from it, and so isn't independent of that hybrid's."}, {"for": ["Ge(100)-(2×1), with one OH and one H on each dimer, and every OH on the same side of the row", "amorphous SiO₂ with 4.1 OH per nm²", "α-cristobalite SiO₂(101) with 4.9 single silanols per nm²"], "about": "Plane-wave PAW DFT on slabs in the DFT code, with no zero-point terms. A learned potential proposed the structures, r²SCAN+rVV10 converged them, and any other method is a single point on those. This sort of step missed our check against measurements. Against 4 measured apparent activation energies, of silanes with silica's OH and of water with Al–CH₃, with zero-point terms added, r²SCAN+rVV10 was off by 0.27 eV on average (31% of their mean size), and too low in 2. On the same structures the error was 0.26 eV (30%) in HSE06-D3(BJ), 0.28 eV (33%) in rev-vdW-DF2, 0.48 eV (56%) in RPBE. Of 5 differences over 0.3 eV between those cases, r²SCAN+rVV10 had the right sign in 3, and was off by 0.45 eV (55%) on average. One reference was measured in supercritical CO₂, and one is our slope through two measured rates. No barrier of a metal precursor, or on a nitride, was checked. As a rough test of energies, one molecule's ligand exchanges in r²SCAN+rVV10 released this share of a whole cycle's measured heat, which includes the film's condensation: 72% for Al₂O₃. RPBE has no dispersion term, so can put a state that dispersion binds, as it does a large adsorbed molecule, far too high. The methods' agreement is therefore also counted without it. A value “on a cluster” is a hybrid's on the slab, corrected to the named method on a cluster that is cut from it, and so isn't independent of that hybrid's."}], "members": [{"member": "AlN(10-10), with one NH₂ on each top Al and one H on each top N", "note": "Its own record lists a doubt. Its saddle is very loose, or another motion's.", "r²SCAN+rVV10": -0.47, "HSE06-D3(BJ)": -0.7, "rev-vdW-DF2": -0.36, "RPBE": 1.03, "ωB97M-V": -0.46}, {"member": "Ge(100)-(2×1), with one H on each dimer atom", "r²SCAN+rVV10": 1.47, "CCSD(T) on a cluster": 1.68, "HSE06-D3(BJ)": 1.31, "rev-vdW-DF2": 1.28, "RPBE": 2.38, "ωB97M-V": 1.63}, {"member": "Ge(100)-(2×1), with one OH and one H on each dimer, and every OH on the same side of the row", "r²SCAN+rVV10": -0.15, "CCSD(T) on a cluster": -0.14, "HSE06-D3(BJ)": -0.27, "rev-vdW-DF2": -0.09, "RPBE": 1.11, "ωB97M-V": -0.27}, {"member": "Si(100)-(2×1), with one H on each dimer atom", "r²SCAN+rVV10": 1.72, "CCSD(T) on a cluster": 1.86, "HSE06-D3(BJ)": 1.53, "rev-vdW-DF2": 1.54, "RPBE": 2.71, "ωB97M-V": 1.8}, {"member": "Si₀.₅Ge₀.₅(100)-(2×1), with one H on each dimer atom", "r²SCAN+rVV10": 1.66, "CCSD(T) on a cluster": 1.81, "HSE06-D3(BJ)": 1.47, "rev-vdW-DF2": 1.5, "RPBE": 2.68, "ωB97M-V": 1.75}, {"member": "TiN(111), with a full layer of NH in the places of the next N", "note": "Its own record lists a doubt.", "r²SCAN+rVV10": 0.8, "rev-vdW-DF2": 0.78, "RPBE": 2.24}, {"member": "amorphous SiO₂ with 4.1 OH per nm²", "note": "It lies at whichever site of one amorphous patch its own search chose, so a difference from another member can be that of their sites.", "r²SCAN+rVV10": 0.41, "CCSD(T) on a cluster": 0.52, "HSE06-D3(BJ)": 0.41, "rev-vdW-DF2": 0.51, "RPBE": 1.61, "ωB97M-V": 0.43}, {"member": "hydroxylated anatase TiO₂(001), with 4.7 terminal OH per nm²", "note": "Only a part of the step has a saddle."}, {"member": "hydroxylated monoclinic HfO₂(-111), with 2.3 terminal OH and 2.3 bridging OH per nm²", "note": "The path rises with no saddle."}, {"member": "hydroxylated monoclinic ZrO₂(-111), with 4.5 bridging OH per nm²", "note": "Only a part of the step has a saddle."}, {"member": "hydroxylated wurtzite ZnO(10-10), with 3.0 terminal OH, 3.0 bridging OH and 3.0 H₂O per nm²", "note": "Only a part of the step has a saddle."}, {"member": "hydroxylated α-Al₂O₃(0001), with 15.3 bridging OH per nm²", "r²SCAN+rVV10": 0.36, "HSE06-D3(BJ)": 0.2, "rev-vdW-DF2": 0.36, "RPBE": 1.4, "ωB97M-V": 0.31}, {"member": "α-cristobalite SiO₂(101) with 4.9 single silanols per nm²", "r²SCAN+rVV10": 0.45, "CCSD(T) on a cluster": 0.54, "HSE06-D3(BJ)": 0.38, "rev-vdW-DF2": 0.51, "RPBE": 1.38, "ωB97M-V": 0.47}, {"member": "β-Si₃N₄(0001) with 6.0 NH₂ and 6.0 NH per nm²", "note": "Its own record lists a doubt.", "r²SCAN+rVV10": -0.14, "HSE06-D3(BJ)": -0.25, "rev-vdW-DF2": -0.08, "RPBE": 1.14, "ωB97M-V": -0.21}], "agreement": {"margin": 0.03, "all methods but RPBE and CCSD(T) on a cluster": {"on_each_member's_sign": {"agree": 10, "disagree": 0}, "on_each_pair's_order": {"agree": 43, "disagree": 0, "too_close_to_tell": 2}}, "all methods": {"on_each_member's_sign": {"agree": 7, "disagree": 3}, "on_each_pair's_order": {"agree": 41, "disagree": 1, "too_close_to_tell": 3}}, "rev-vdW-DF2 against r²SCAN+rVV10": {"on_each_member's_sign": {"agree": 10, "disagree": 0}, "on_each_pair's_order": {"agree": 43, "disagree": 0, "too_close_to_tell": 2}, "mean_difference": -0.016, "mean_absolute_difference_as_percent_of_the_mean_size": 12.3, "mean_absolute_difference_in_changes_between_members_as_percent_of_their_mean_size": 14.5}, "HSE06-D3(BJ) against r²SCAN+rVV10": {"on_each_member's_sign": {"agree": 9, "disagree": 0}, "on_each_pair's_order": {"agree": 34, "disagree": 0, "too_close_to_tell": 2}, "mean_difference": -0.137, "mean_absolute_difference_as_percent_of_the_mean_size": 18.0, "mean_absolute_difference_in_changes_between_members_as_percent_of_their_mean_size": 8.5}, "ωB97M-V against r²SCAN+rVV10": {"on_each_member's_sign": {"agree": 9, "disagree": 0}, "on_each_pair's_order": {"agree": 35, "disagree": 0, "too_close_to_tell": 1}, "mean_difference": 0.0156, "mean_absolute_difference_as_percent_of_the_mean_size": 9.1, "mean_absolute_difference_in_changes_between_members_as_percent_of_their_mean_size": 10.7}, "RPBE against r²SCAN+rVV10": {"on_each_member's_sign": {"agree": 7, "disagree": 3}, "on_each_pair's_order": {"agree": 41, "disagree": 1, "too_close_to_tell": 3}, "mean_difference": 1.16, "mean_absolute_difference_as_percent_of_the_mean_size": 151.6, "mean_absolute_difference_in_changes_between_members_as_percent_of_their_mean_size": 26.8}, "CCSD(T) on a cluster against r²SCAN+rVV10": {"on_each_member's_sign": {"agree": 6, "disagree": 0}, "on_each_pair's_order": {"agree": 14, "disagree": 0, "too_close_to_tell": 1}, "mean_difference": 0.118, "mean_absolute_difference_as_percent_of_the_mean_size": 12.1, "mean_absolute_difference_in_changes_between_members_as_percent_of_their_mean_size": 8.6}}}, {"quantity": "the adsorption energy, in eV", "methods_and_checks": [{"for": ["AlN(10-10), with one NH₂ on each top Al and one H on each top N", "TiN(111), with a full layer of NH in the places of the next N", "hydroxylated anatase TiO₂(001), with 4.7 terminal OH per nm²", "hydroxylated monoclinic ZrO₂(-111), with 4.5 bridging OH per nm²", "hydroxylated wurtzite ZnO(10-10), with 3.0 terminal OH, 3.0 bridging OH and 3.0 H₂O per nm²", "hydroxylated α-Al₂O₃(0001), with 15.3 bridging OH per nm²", "β-Si₃N₄(0001) with 6.0 NH₂ and 6.0 NH per nm²"], "about": "Plane-wave PAW DFT on slabs in the DFT code, with no zero-point terms. A learned potential proposed the structures, r²SCAN+rVV10 converged them, and any other method is a single point on those. This sort of step missed our check against measurements. Against 4 measured apparent activation energies, of silanes with silica's OH and of water with Al–CH₃, with zero-point terms added, r²SCAN+rVV10 was off by 0.27 eV on average (31% of their mean size), and too low in 2. On the same structures the error was 0.26 eV (30%) in HSE06-D3(BJ), 0.28 eV (33%) in rev-vdW-DF2, 0.48 eV (56%) in RPBE. Of 5 differences over 0.3 eV between those cases, r²SCAN+rVV10 had the right sign in 3, and was off by 0.45 eV (55%) on average. One reference was measured in supercritical CO₂, and one is our slope through two measured rates. No barrier of a metal precursor, or on a nitride, was checked. As a rough test of energies, one molecule's ligand exchanges in r²SCAN+rVV10 released this share of a whole cycle's measured heat, which includes the film's condensation: 72% for Al₂O₃. RPBE has no dispersion term, so can put a state that dispersion binds, as it does a large adsorbed molecule, far too high. The methods' agreement is therefore also counted without it."}, {"for": ["Ge(100)-(2×1), with one H on each dimer atom", "Si(100)-(2×1), with one H on each dimer atom", "Si₀.₅Ge₀.₅(100)-(2×1), with one H on each dimer atom"], "about": "Plane-wave PAW DFT on slabs in the DFT code, with no zero-point terms. A learned potential proposed the structures, r²SCAN+rVV10 converged them, and any other method is a single point on those. This sort of step hasn't been checked against measurements. Where 17 of our saddles' energies from the gas were set against experiments, mostly for small molecules on silicon and metals, r²SCAN+rVV10 was off by 0.38 eV on average (70% of their mean size), and too low in 16. On the same structures the error was 0.30 eV (55%) in rev-vdW-DF2, 0.28 eV (51%) in RPBE. RPBE has no dispersion term, so can put a state that dispersion binds, as it does a large adsorbed molecule, far too high. The methods' agreement is therefore also counted without it. A value “on a cluster” is a hybrid's on the slab, corrected to the named method on a cluster that is cut from it, and so isn't independent of that hybrid's."}, {"for": ["Ge(100)-(2×1), with one OH and one H on each dimer, and every OH on the same side of the row", "amorphous SiO₂ with 4.1 OH per nm²", "α-cristobalite SiO₂(101) with 4.9 single silanols per nm²"], "about": "Plane-wave PAW DFT on slabs in the DFT code, with no zero-point terms. A learned potential proposed the structures, r²SCAN+rVV10 converged them, and any other method is a single point on those. This sort of step missed our check against measurements. Against 4 measured apparent activation energies, of silanes with silica's OH and of water with Al–CH₃, with zero-point terms added, r²SCAN+rVV10 was off by 0.27 eV on average (31% of their mean size), and too low in 2. On the same structures the error was 0.26 eV (30%) in HSE06-D3(BJ), 0.28 eV (33%) in rev-vdW-DF2, 0.48 eV (56%) in RPBE. Of 5 differences over 0.3 eV between those cases, r²SCAN+rVV10 had the right sign in 3, and was off by 0.45 eV (55%) on average. One reference was measured in supercritical CO₂, and one is our slope through two measured rates. No barrier of a metal precursor, or on a nitride, was checked. As a rough test of energies, one molecule's ligand exchanges in r²SCAN+rVV10 released this share of a whole cycle's measured heat, which includes the film's condensation: 72% for Al₂O₃. RPBE has no dispersion term, so can put a state that dispersion binds, as it does a large adsorbed molecule, far too high. The methods' agreement is therefore also counted without it. A value “on a cluster” is a hybrid's on the slab, corrected to the named method on a cluster that is cut from it, and so isn't independent of that hybrid's."}], "members": [{"member": "AlN(10-10), with one NH₂ on each top Al and one H on each top N", "note": "Its own record lists a doubt.", "r²SCAN+rVV10": -1.01, "HSE06-D3(BJ)": -1.24, "rev-vdW-DF2": -0.85, "RPBE": 0.59, "ωB97M-V": -1.08}, {"member": "Ge(100)-(2×1), with one H on each dimer atom", "r²SCAN+rVV10": -0.33, "CCSD(T) on a cluster": -0.43, "HSE06-D3(BJ)": -0.5, "rev-vdW-DF2": -0.29, "RPBE": 0.38, "ωB97M-V": -0.44}, {"member": "Ge(100)-(2×1), with one OH and one H on each dimer, and every OH on the same side of the row", "r²SCAN+rVV10": -0.51, "CCSD(T) on a cluster": -0.46, "HSE06-D3(BJ)": -0.6, "rev-vdW-DF2": -0.49, "RPBE": 0.85, "ωB97M-V": -0.59}, {"member": "Si(100)-(2×1), with one H on each dimer atom", "r²SCAN+rVV10": -0.29, "CCSD(T) on a cluster": -0.38, "HSE06-D3(BJ)": -0.45, "rev-vdW-DF2": -0.3, "RPBE": 0.28, "ωB97M-V": -0.39}, {"member": "Si₀.₅Ge₀.₅(100)-(2×1), with one H on each dimer atom", "r²SCAN+rVV10": -0.3, "CCSD(T) on a cluster": -0.38, "HSE06-D3(BJ)": -0.46, "rev-vdW-DF2": -0.3, "RPBE": 0.26, "ωB97M-V": -0.39}, {"member": "TiN(111), with a full layer of NH in the places of the next N", "note": "Its own record lists a doubt.", "r²SCAN+rVV10": -0.4, "rev-vdW-DF2": -0.35, "RPBE": 0.23}, {"member": "amorphous SiO₂ with 4.1 OH per nm²", "note": "It lies at whichever site of one amorphous patch its own search chose, so a difference from another member can be that of their sites.", "r²SCAN+rVV10": -0.6, "CCSD(T) on a cluster": -0.65, "HSE06-D3(BJ)": -0.77, "rev-vdW-DF2": -0.56, "RPBE": 0.26, "ωB97M-V": -0.65}, {"member": "hydroxylated anatase TiO₂(001), with 4.7 terminal OH per nm²", "note": "Its own record lists a doubt. ", "r²SCAN+rVV10": -0.48, "HSE06-D3(BJ)": -0.65, "rev-vdW-DF2": -0.39, "RPBE": 0.24, "ωB97M-V": -0.51}, {"member": "hydroxylated monoclinic ZrO₂(-111), with 4.5 bridging OH per nm²", "note": "Its own record lists a doubt. In its adsorbed state a bond of the surface's own has already changed. ", "r²SCAN+rVV10": -1.91, "HSE06-D3(BJ)": -2.35, "rev-vdW-DF2": -1.57, "RPBE": 0.02, "ωB97M-V": -2.02}, {"member": "hydroxylated wurtzite ZnO(10-10), with 3.0 terminal OH, 3.0 bridging OH and 3.0 H₂O per nm²", "note": "Its own record lists a doubt. Its largest rise ends at a product far above its lowest. Its barrier is out of a deeper well, in which a ligand has passed to the surface.", "r²SCAN+rVV10": -0.76, "HSE06-D3(BJ)": -0.81, "rev-vdW-DF2": -0.5, "RPBE": 0.67, "ωB97M-V": -0.78}, {"member": "hydroxylated α-Al₂O₃(0001), with 15.3 bridging OH per nm²", "r²SCAN+rVV10": -0.45, "HSE06-D3(BJ)": -0.57, "rev-vdW-DF2": -0.4, "RPBE": 0.21, "ωB97M-V": -0.49}, {"member": "α-cristobalite SiO₂(101) with 4.9 single silanols per nm²", "r²SCAN+rVV10": -0.41, "CCSD(T) on a cluster": -0.45, "HSE06-D3(BJ)": -0.49, "rev-vdW-DF2": -0.35, "RPBE": 0.25, "ωB97M-V": -0.45}, {"member": "β-Si₃N₄(0001) with 6.0 NH₂ and 6.0 NH per nm²", "note": "Its own record lists a doubt.", "r²SCAN+rVV10": -0.43, "HSE06-D3(BJ)": -0.64, "rev-vdW-DF2": -0.36, "RPBE": 0.87, "ωB97M-V": -0.45}], "agreement": {"margin": 0.03, "all methods but RPBE and CCSD(T) on a cluster": {"on_each_member's_sign": {"agree": 13, "disagree": 0}, "on_each_pair's_order": {"agree": 61, "disagree": 4, "too_close_to_tell": 13}}, "all methods": {"on_each_member's_sign": {"agree": 0, "disagree": 12, "too_close_to_tell": 1}, "on_each_pair's_order": {"agree": 27, "disagree": 32, "too_close_to_tell": 19}}, "rev-vdW-DF2 against r²SCAN+rVV10": {"on_each_member's_sign": {"agree": 13, "disagree": 0}, "on_each_pair's_order": {"agree": 66, "disagree": 1, "too_close_to_tell": 11}, "mean_difference": 0.09, "mean_absolute_difference_as_percent_of_the_mean_size": 15.1, "mean_absolute_difference_in_changes_between_members_as_percent_of_their_mean_size": 26.4}, "HSE06-D3(BJ) against r²SCAN+rVV10": {"on_each_member's_sign": {"agree": 12, "disagree": 0}, "on_each_pair's_order": {"agree": 55, "disagree": 1, "too_close_to_tell": 10}, "mean_difference": -0.171, "mean_absolute_difference_as_percent_of_the_mean_size": 27.4, "mean_absolute_difference_in_changes_between_members_as_percent_of_their_mean_size": 23.8}, "ωB97M-V against r²SCAN+rVV10": {"on_each_member's_sign": {"agree": 12, "disagree": 0}, "on_each_pair's_order": {"agree": 58, "disagree": 0, "too_close_to_tell": 8}, "mean_difference": -0.0633, "mean_absolute_difference_as_percent_of_the_mean_size": 10.2, "mean_absolute_difference_in_changes_between_members_as_percent_of_their_mean_size": 9.4}, "RPBE against r²SCAN+rVV10": {"on_each_member's_sign": {"agree": 0, "disagree": 12, "too_close_to_tell": 1}, "on_each_pair's_order": {"agree": 30, "disagree": 27, "too_close_to_tell": 21}, "mean_difference": 0.999, "mean_absolute_difference_as_percent_of_the_mean_size": 164.8, "mean_absolute_difference_in_changes_between_members_as_percent_of_their_mean_size": 126.9}, "CCSD(T) on a cluster against r²SCAN+rVV10": {"on_each_member's_sign": {"agree": 6, "disagree": 0}, "on_each_pair's_order": {"agree": 10, "disagree": 0, "too_close_to_tell": 5}, "mean_difference": -0.0517, "mean_absolute_difference_as_percent_of_the_mean_size": 16.8, "mean_absolute_difference_in_changes_between_members_as_percent_of_their_mean_size": 41.2}}}, {"quantity": "the reaction energy, in eV", "methods_and_checks": [{"for": ["AlN(10-10), with one NH₂ on each top Al and one H on each top N", "TiN(111), with a full layer of NH in the places of the next N", "hydroxylated anatase TiO₂(001), with 4.7 terminal OH per nm²", "hydroxylated monoclinic HfO₂(-111), with 2.3 terminal OH and 2.3 bridging OH per nm²", "hydroxylated monoclinic ZrO₂(-111), with 4.5 bridging OH per nm²", "hydroxylated wurtzite ZnO(10-10), with 3.0 terminal OH, 3.0 bridging OH and 3.0 H₂O per nm²", "hydroxylated α-Al₂O₃(0001), with 15.3 bridging OH per nm²", "β-Si₃N₄(0001) with 6.0 NH₂ and 6.0 NH per nm²"], "about": "Plane-wave PAW DFT on slabs in the DFT code, with no zero-point terms. A learned potential proposed the structures, r²SCAN+rVV10 converged them, and any other method is a single point on those. This sort of step missed our check against measurements. Against 4 measured apparent activation energies, of silanes with silica's OH and of water with Al–CH₃, with zero-point terms added, r²SCAN+rVV10 was off by 0.27 eV on average (31% of their mean size), and too low in 2. On the same structures the error was 0.26 eV (30%) in HSE06-D3(BJ), 0.28 eV (33%) in rev-vdW-DF2, 0.48 eV (56%) in RPBE. Of 5 differences over 0.3 eV between those cases, r²SCAN+rVV10 had the right sign in 3, and was off by 0.45 eV (55%) on average. One reference was measured in supercritical CO₂, and one is our slope through two measured rates. No barrier of a metal precursor, or on a nitride, was checked. As a rough test of energies, one molecule's ligand exchanges in r²SCAN+rVV10 released this share of a whole cycle's measured heat, which includes the film's condensation: 72% for Al₂O₃. RPBE has no dispersion term, so can put a state that dispersion binds, as it does a large adsorbed molecule, far too high. The methods' agreement is therefore also counted without it."}, {"for": ["Ge(100)-(2×1), with one H on each dimer atom", "Si(100)-(2×1), with one H on each dimer atom", "Si₀.₅Ge₀.₅(100)-(2×1), with one H on each dimer atom"], "about": "Plane-wave PAW DFT on slabs in the DFT code, with no zero-point terms. A learned potential proposed the structures, r²SCAN+rVV10 converged them, and any other method is a single point on those. This sort of step hasn't been checked against measurements. Where 17 of our saddles' energies from the gas were set against experiments, mostly for small molecules on silicon and metals, r²SCAN+rVV10 was off by 0.38 eV on average (70% of their mean size), and too low in 16. On the same structures the error was 0.30 eV (55%) in rev-vdW-DF2, 0.28 eV (51%) in RPBE. RPBE has no dispersion term, so can put a state that dispersion binds, as it does a large adsorbed molecule, far too high. The methods' agreement is therefore also counted without it. A value “on a cluster” is a hybrid's on the slab, corrected to the named method on a cluster that is cut from it, and so isn't independent of that hybrid's."}, {"for": ["Ge(100)-(2×1), with one OH and one H on each dimer, and every OH on the same side of the row", "amorphous SiO₂ with 4.1 OH per nm²", "α-cristobalite SiO₂(101) with 4.9 single silanols per nm²"], "about": "Plane-wave PAW DFT on slabs in the DFT code, with no zero-point terms. A learned potential proposed the structures, r²SCAN+rVV10 converged them, and any other method is a single point on those. This sort of step missed our check against measurements. Against 4 measured apparent activation energies, of silanes with silica's OH and of water with Al–CH₃, with zero-point terms added, r²SCAN+rVV10 was off by 0.27 eV on average (31% of their mean size), and too low in 2. On the same structures the error was 0.26 eV (30%) in HSE06-D3(BJ), 0.28 eV (33%) in rev-vdW-DF2, 0.48 eV (56%) in RPBE. Of 5 differences over 0.3 eV between those cases, r²SCAN+rVV10 had the right sign in 3, and was off by 0.45 eV (55%) on average. One reference was measured in supercritical CO₂, and one is our slope through two measured rates. No barrier of a metal precursor, or on a nitride, was checked. As a rough test of energies, one molecule's ligand exchanges in r²SCAN+rVV10 released this share of a whole cycle's measured heat, which includes the film's condensation: 72% for Al₂O₃. RPBE has no dispersion term, so can put a state that dispersion binds, as it does a large adsorbed molecule, far too high. The methods' agreement is therefore also counted without it. A value “on a cluster” is a hybrid's on the slab, corrected to the named method on a cluster that is cut from it, and so isn't independent of that hybrid's."}], "members": [{"member": "AlN(10-10), with one NH₂ on each top Al and one H on each top N", "note": "Its own record lists a doubt.", "r²SCAN+rVV10": -0.17, "HSE06-D3(BJ)": -0.42, "rev-vdW-DF2": -0.15, "RPBE": 0.59, "ωB97M-V": -0.25}, {"member": "Ge(100)-(2×1), with one H on each dimer atom", "r²SCAN+rVV10": 0.29, "CCSD(T) on a cluster": 0.18, "HSE06-D3(BJ)": 0.0, "rev-vdW-DF2": 0.2, "RPBE": 0.67, "ωB97M-V": 0.22}, {"member": "Ge(100)-(2×1), with one OH and one H on each dimer, and every OH on the same side of the row", "r²SCAN+rVV10": -0.6, "CCSD(T) on a cluster": -0.74, "HSE06-D3(BJ)": -0.71, "rev-vdW-DF2": -0.53, "RPBE": 0.22, "ωB97M-V": -0.71}, {"member": "Si(100)-(2×1), with one H on each dimer atom", "r²SCAN+rVV10": 0.47, "CCSD(T) on a cluster": 0.37, "HSE06-D3(BJ)": 0.18, "rev-vdW-DF2": 0.35, "RPBE": 0.82, "ωB97M-V": 0.41}, {"member": "Si₀.₅Ge₀.₅(100)-(2×1), with one H on each dimer atom", "r²SCAN+rVV10": 0.45, "CCSD(T) on a cluster": 0.36, "HSE06-D3(BJ)": 0.16, "rev-vdW-DF2": 0.35, "RPBE": 0.8, "ωB97M-V": 0.4}, {"member": "TiN(111), with a full layer of NH in the places of the next N", "note": "Its own record lists a doubt.", "r²SCAN+rVV10": -0.65, "rev-vdW-DF2": -0.62, "RPBE": 0.28}, {"member": "amorphous SiO₂ with 4.1 OH per nm²", "note": "It lies at whichever site of one amorphous patch its own search chose, so a difference from another member can be that of their sites.", "r²SCAN+rVV10": -0.61, "HSE06-D3(BJ)": -0.71, "rev-vdW-DF2": -0.55, "RPBE": -0.02, "ωB97M-V": -0.66}, {"member": "hydroxylated anatase TiO₂(001), with 4.7 terminal OH per nm²", "note": "Its own record lists a doubt. ", "r²SCAN+rVV10": -0.52, "HSE06-D3(BJ)": -0.67, "rev-vdW-DF2": -0.44, "RPBE": 0.01, "ωB97M-V": -0.61}, {"member": "hydroxylated monoclinic HfO₂(-111), with 2.3 terminal OH and 2.3 bridging OH per nm²", "note": "Its own record lists a doubt.", "r²SCAN+rVV10": -1.31, "HSE06-D3(BJ)": -1.54, "rev-vdW-DF2": -1.05, "RPBE": 0.02, "ωB97M-V": -1.38}, {"member": "hydroxylated monoclinic ZrO₂(-111), with 4.5 bridging OH per nm²", "note": "Its own record lists a doubt. In RPBE another of its products lies lower. ", "r²SCAN+rVV10": -1.37, "HSE06-D3(BJ)": -1.78, "rev-vdW-DF2": -1.15, "RPBE": -0.18, "ωB97M-V": -1.47}, {"member": "hydroxylated wurtzite ZnO(10-10), with 3.0 terminal OH, 3.0 bridging OH and 3.0 H₂O per nm²", "note": "Its own record lists a doubt. Its largest rise ends at a product far above its lowest. Its barrier is out of a deeper well, in which a ligand has passed to the surface.", "r²SCAN+rVV10": -0.78, "HSE06-D3(BJ)": -0.86, "rev-vdW-DF2": -0.64, "RPBE": -0.11, "ωB97M-V": -0.85}, {"member": "hydroxylated α-Al₂O₃(0001), with 15.3 bridging OH per nm²", "r²SCAN+rVV10": -0.5, "HSE06-D3(BJ)": -0.67, "rev-vdW-DF2": -0.45, "RPBE": 0.33, "ωB97M-V": -0.59}, {"member": "α-cristobalite SiO₂(101) with 4.9 single silanols per nm²", "r²SCAN+rVV10": -0.48, "CCSD(T) on a cluster": -0.59, "HSE06-D3(BJ)": -0.56, "rev-vdW-DF2": -0.41, "RPBE": -0.06, "ωB97M-V": -0.52}, {"member": "β-Si₃N₄(0001) with 6.0 NH₂ and 6.0 NH per nm²", "note": "Its own record lists a doubt.", "r²SCAN+rVV10": -0.32, "HSE06-D3(BJ)": -0.5, "rev-vdW-DF2": -0.29, "RPBE": 0.32, "ωB97M-V": -0.37}], "agreement": {"margin": 0.03, "all methods but RPBE and CCSD(T) on a cluster": {"on_each_member's_sign": {"agree": 13, "disagree": 0, "too_close_to_tell": 1}, "on_each_pair's_order": {"agree": 85, "disagree": 0, "too_close_to_tell": 6}}, "all methods": {"on_each_member's_sign": {"agree": 5, "disagree": 5, "too_close_to_tell": 4}, "on_each_pair's_order": {"agree": 72, "disagree": 13, "too_close_to_tell": 6}}, "rev-vdW-DF2 against r²SCAN+rVV10": {"on_each_member's_sign": {"agree": 14, "disagree": 0}, "on_each_pair's_order": {"agree": 85, "disagree": 0, "too_close_to_tell": 6}, "mean_difference": 0.0514, "mean_absolute_difference_as_percent_of_the_mean_size": 15.7, "mean_absolute_difference_in_changes_between_members_as_percent_of_their_mean_size": 19.4}, "HSE06-D3(BJ) against r²SCAN+rVV10": {"on_each_member's_sign": {"agree": 12, "disagree": 0, "too_close_to_tell": 1}, "on_each_pair's_order": {"agree": 74, "disagree": 0, "too_close_to_tell": 4}, "mean_difference": -0.202, "mean_absolute_difference_as_percent_of_the_mean_size": 33.4, "mean_absolute_difference_in_changes_between_members_as_percent_of_their_mean_size": 17.6}, "ωB97M-V against r²SCAN+rVV10": {"on_each_member's_sign": {"agree": 13, "disagree": 0}, "on_each_pair's_order": {"agree": 74, "disagree": 0, "too_close_to_tell": 4}, "mean_difference": -0.0715, "mean_absolute_difference_as_percent_of_the_mean_size": 11.8, "mean_absolute_difference_in_changes_between_members_as_percent_of_their_mean_size": 3.8}, "RPBE against r²SCAN+rVV10": {"on_each_member's_sign": {"agree": 6, "disagree": 5, "too_close_to_tell": 3}, "on_each_pair's_order": {"agree": 73, "disagree": 11, "too_close_to_tell": 7}, "mean_difference": 0.699, "mean_absolute_difference_as_percent_of_the_mean_size": 114.9, "mean_absolute_difference_in_changes_between_members_as_percent_of_their_mean_size": 54.7}, "CCSD(T) on a cluster against r²SCAN+rVV10": {"on_each_member's_sign": {"agree": 5, "disagree": 0}, "on_each_pair's_order": {"agree": 9, "disagree": 0, "too_close_to_tell": 1}, "mean_difference": -0.11, "mean_absolute_difference_as_percent_of_the_mean_size": 24.0, "mean_absolute_difference_in_changes_between_members_as_percent_of_their_mean_size": 3.6}}}]}